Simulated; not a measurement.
{"formula": "CoPTe", "space_group": "Pca2_1", "property": "relaxed structure and formation energy", "method": {"name": "r²SCAN", "program": "dft", "known_error": "On compounds other than oxides and halides in our tests, it missed measured formation enthalpies by 0.06 eV per atom and volumes by 1.6% on average. Its competing phases and elements may have used any of our builds. Put on one zero, their energies agreed within 0.13 meV per atom in nine of ten, but about one magnetic run in fifty ended in another state."}, "notes": ["The values with spin–orbit coupling rest on a further run, with no atom moved. All the others leave it out.", "The hull is built from a list of measured and predicted phases of these elements, in the same method. Most of those were relaxed by a learned potential and then loosely by DFT, which in a few left the potential's cell as it was.", "In our tests the cohesive energies of 22 transition metals missed by 0.4 eV per atom on average, and a compound carries its elements' errors in proportion."], "caution": "Some of these results are doubtful; see the notes after them.", "values": {"formation_energy_eV_per_atom": -0.23, "energy_above_hull_meV_per_atom": 113, "cohesive_energy_eV_per_atom": 3.69, "band_gap_eV": 0.52, "gap_is_direct": false, "least_direct_gap_eV": 0.81, "density_g_per_cm3": 7.21, "volume_Å3_per_atom": 16.69, "magnetic_order": "none", "formation_energy_with_spin_orbit_eV_per_atom": -0.224, "band_gap_with_spin_orbit_eV": 0.47, "least_direct_gap_with_spin_orbit_eV": 0.72, "dimensions_of_bonding": 3, "is_polar": true, "nearest_neighbours_Å": {"Co–P": 2.29, "P–Te": 2.5}, "neighbours": {"Co": "3 P (2 at 2.29 and 1 at 2.32 Å) and 3 Te (1 at 2.53, 1 at 2.57 and 1 at 2.60 Å) [CoP₃Te₃ octahedron, angles 81 to 101°]", "P": "3 Co (2 at 2.29 and 1 at 2.32 Å) and 1 Te at 2.50 Å", "Te": "1 P at 2.50 Å and 3 Co (1 at 2.53, 1 at 2.57 and 1 at 2.60 Å)"}, "shortest_distances_of_other_pairs_Å": {"Co–Co": 3.91}, "lowest_mixture_of_other_formulas": [{"formula": "CoP2", "space_group": "P2_1/c", "share_of_atoms": 0.5, "formation_energy_eV_per_atom": -0.519, "structure_is_from": "the Materials Project"}, {"formula": "CoTe2", "space_group": "Pnnm", "share_of_atoms": 0.5, "formation_energy_eV_per_atom": -0.167, "structure_is_from": "the Materials Project"}], "energy_above_that_mixture_meV_per_atom": 113}, "structure": {"cell": {"a": 5.842, "b": 5.865, "c": 5.846}, "sites": [["Co", "4a", -0.0196, 0.2782, 0], ["P", "4a", 0.1271, 0.6148, 0.1336], ["Te", "4a", 0.1193, 0.139, 0.3858]], "relaxed_in": "r²SCAN", "before_relaxation": {"source": "a guess, made by putting other elements into a known structure and scaling its cell", "space_group": "Pca2_1", "cell": {"a": 5.829, "b": 5.835, "c": 5.827}, "sites": [["Co", "4a", 0.005, 0.2409, 0], ["P", "4a", 0.1188, 0.6307, 0.1167], ["Te", "4a", 0.1173, 0.1313, 0.38]]}}, "notes_on_the_results": {"notes": ["DFT reaches this structure both by itself and after a learned potential has taken the relaxation's first steps. No distortion of lower symmetry was looked for, except any that an order of spins or orbitals brings, so the crystal may be unstable against one.", "With a gap as narrow as this crystal's, r²SCAN can put the wrong valley lowest, as it does in Ge.", "Through its 3 P, Co shares corners with 6 Co (Co–P–Co 117 to 119°). That count leaves out Te.", "The formation energy is relative to ferromagnetic fcc Co (lower in r²SCAN than its usual form), black P (measured enthalpies usually start from red P or else from white P, which lies higher) and trigonal Te.", "Another structure of this formula, one built by analogy with a form of CoPSe, in space group Pbca, lies 58 meV per atom below the crystal. That structure has a formation energy of −0.287 eV per atom and 16.9 Å³ per atom, and is listed with 24 atoms in its primitive cell. On its own mesh of k-points, that structure's gap is 0.5 eV in r²SCAN (a full calculation, which looks between those k-points, may find it up to 1 eV narrower, or closed).", "No moments survive from a start with parallel spins.", "The band gap is indirect, from a point near k = (0.38, 0.35, 0) to a point near k = (0, 0.11, 0). The least direct gap lies at a point near k = (0, 0.27, 0). Here k is in the reciprocal axes of the conventional cell.", "Without spin–orbit coupling, a narrow gap in r²SCAN of a compound of Sb, Te, Hg or Tl can be too wide as well as too narrow."]}, "run_times": {"relaxation_and_ground_state": ["The learned potential PET-OMat, first guess at the structure, which DFT may not use (12 atoms): 11 s on 4 vCPUs (AMD EPYC).", "r²SCAN single point, 6 runs (12 atoms): from 9 s (54 k-points) to 27 s (256 k-points) on 4 vCPUs (AMD EPYC), summing to 2.0 min.", "r²SCAN relaxation, 2 runs (12 atoms, 6 steps): 21 s (54 k-points) and 26 s (96 k-points) on 4 vCPUs (AMD EPYC).", "r²SCAN single point with band energies (12 atoms, 108 k-points, bands at 143 k-points): 17 s on 16 vCPUs (AMD EPYC).", "r²SCAN single point with band energies, 2 runs (12 atoms, 108 k-points): 19 s (bands at 24 k-points) and 27 s (bands at 41 k-points) on 4 vCPUs (AMD EPYC).", "r²SCAN+SOC single point with band energies (12 atoms, 54 k-points, bands at 17 k-points): 16 s on 16 vCPUs (AMD EPYC).", "Together these used 24 vCPU-minutes."]}}